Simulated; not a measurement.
{"formula": "ScZrTi2Sb2", "space_group": "I4mm", "property": "electron–phonon coupling and superconductivity", "method": {"name": "An attempt at harmonic phonons and their coupling to the electrons by linear response in r²SCAN, without spin–orbit coupling, and then at the isotropic Eliashberg equations, with an assumed μ* of 0.13, the conventional value (arXiv:cond-mat/9604124), which we take at the phonons' root mean square energy", "program": "dft", "known_error": "In our tests on 39 superconductors it gave 0.3 to 5.5 times the measured transition temperature, and typically 1.3 times, on 20 its λ was typically 1.5 times the value inferred from experiment, and a few metals that hardly superconduct, or don't, got transitions of up to 12 K."}, "notes": ["The remaining notes are on the crystal's structure and ground state.", "r²SCAN can give a metal moments that are too large, or that the real one lacks, and can choose the wrong order."], "caution": "Some of these results are doubtful; see the notes after them.", "values": {"electron_phonon_coupling_lambda": null, "superconducting_temperature_K": null}, "structure": {"cell": {"a": 4.028, "c": 15.435}, "sites": [["Sc", "2a", 0, 0, 0], ["Zr", "2a", 0, 0, 0.351], ["Ti", "4b", 0, 0.5, 0.1767], ["Sb", "2a", 0, 0, 0.543], ["Sb", "2a", 0, 0, 0.8096]], "relaxed_in": "r²SCAN", "starting_structure": "a calculated one from the Open Quantum Materials Database"}, "ground_state": {"method": "r²SCAN", "program": "dft", "energy_above_hull_meV_per_atom": 0, "magnetic_order": "antiferromagnetic"}, "notes_on_the_results": {"notes": ["No value is given. The ground state has moments, which a run in PBEsol didn't keep, and this calculation is of the crystal without them.", "The run's numbers follow all the same. They may be far off.", "The DFT code relaxed the crystal again in r²SCAN, where its volume is 0.7% smaller. Linear response gave its harmonic phonons and their coupling to the electrons, on a mesh that stands for a supercell 12 Å wide. The electrons' smearing of 0.4 eV, with which the phonons were calculated, can hide a weak charge-density wave. For the sums over the Fermi surface, the phonons and their coupling were interpolated onto a much denser mesh.", "Coupling: λ = 0.35, with 0.75 states per eV per atom at r²SCAN's Fermi level. The phonons that couple have a logarithmic mean of 15.8 meV and a root mean square of 21.0 meV, so λ⟨ω²⟩ = 153 meV². That product goes inversely as the mass of the atoms that move, so it weighs light atoms most, and compares the strength of scattering only between crystals of like masses. The highest phonon is 35.7 meV.", "Phonons under 17.5 meV give half of λ. By wavevector, the 42% of the zone that couples most strongly gives half. The three lowest of the 18 branches give 36%. By the atoms that move, Sc gives 0.03, Zr gives 0.05, Ti gives 0.16 and Sb gives 0.10.", "Transition: the isotropic Eliashberg equations give none down to 0.1 K with an assumed repulsion of μ* = 0.13, and 0.25 K with 0.10.", "The coupling makes the electrons 1 + λ = 1.35 times as heavy, and with that their heat capacity over the temperature is γ = 14.21 mJ/(mol K²) per formula unit. The bands alone give a plasma energy of E = 3.2 eV and a Fermi speed of v = 0.33 × 10⁶ m/s, in the mean over directions. With no isotropic transition, no gap, penetration depth or coherence length is given.", "With an eighth of the points on the mesh for the Fermi surface, λ comes out within 1%. The full mesh's density of states is within 3% of the converged one. The phonons' own mesh wasn't refined. The phonons were calculated directly at none of the wavevectors that would double the primitive cell, so an instability there could be missed.", "The remaining notes are on the crystal's structure and ground state.", "In its magnetic order, a distortion shifts atoms by up to 0.02 Å, which is averaged out in the structure that is given."]}, "run_times": {"this_property": ["r²SCAN single point, 2 runs (6 atoms): 8 s (64 k-points) and 26 s (800 k-points) on 4 vCPUs (Intel Xeon).", "r²SCAN relaxation (6 atoms, 400 k-points, 6 steps): 30 s on 4 vCPUs (Intel Xeon).", "r²SCAN DFPT electron–phonon coupling with its ground state, Boltzmann resistivity and Eliashberg equations (6 atoms, 243 k-points, 9-point q-mesh, 9,000-point fine k- and q-mesh): 32 min on 16 vCPUs (Intel Xeon).", "Together these used 8.7 vCPU-hours."]}}